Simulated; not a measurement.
{"formula": "Mg3CrPt12", "space_group": "P4/mmm", "property": "altermagnetism and spin splitting", "method": {"name": "r²SCAN", "program": "dft", "known_error": "Its classing of a given order agreed with a second analysis for all 137 antiferromagnets in our tests, so it is as sure as the calculated order and structure."}, "notes": ["These values belong to the calculated collinear order, which may well not be the real one, and another order would have others.", "In the calculated order, spins are opposed in half of the Cr–Cr pairs at 3.93 Å and in all at 5.55 Å. The real crystal's pattern can be another.", "The values leave out spin–orbit coupling.", "The remaining notes are on the crystal's structure and ground state.", "r²SCAN can give a metal moments that are too large, or that the real one lacks, and can choose the wrong order."], "caution": "The crystal's structure or ground state is in some doubt; see the notes after the results.", "values": {"is_altermagnet": false, "largest_spin_moment_within_a_sphere_μB": 3.06}, "structure": {"cell": {"a": 3.925, "c": 15.649}, "sites": [["Mg", "1a", 0, 0, 0], ["Mg", "2g", 0, 0, 0.2498], ["Cr", "1b", 0, 0, 0.5], ["Pt", "1c", 0.5, 0.5, 0], ["Pt", "1d", 0.5, 0.5, 0.5], ["Pt", "2h", 0.5, 0.5, 0.2516], ["Pt", "4i", 0, 0.5, 0.1254], ["Pt", "4i", 0, 0.5, 0.3779]], "relaxed_in": "r²SCAN", "starting_structure": "a calculated one from the Alexandria database"}, "ground_state": {"method": "r²SCAN", "program": "dft", "energy_above_hull_meV_per_atom": 0, "magnetic_order": "antiferromagnetic"}, "notes_on_the_results": {"notes": ["It isn't an altermagnet, since a translation takes one spin's atoms to the other's, which makes the two spins' bands the same at every k-point. None of the orders that were searched is one.", "The remaining notes are on the crystal's structure and ground state.", "A non-collinear magnetic order, of which none was calculated, is likely to be lower."]}}